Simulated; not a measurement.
{"formula": "ScHfZnAl", "space_group": "P4mm", "property": "magnetic moments under pressure", "method": {"name": "r²SCAN, from cells of slightly less and more volume with the shape and atoms relaxed, at 0 K", "program": "dft", "known_error": "In our tests of r²SCAN on three strongly magnetic metals, the net moment's fall with pressure was within 12% of the measured one in two of them, but three times too small in YFe₂, and in 29 crystals whose d ln m/d ln V was 1 or more, another meta-GGA found no magnetic order in half, and typically differed by a factor of two in the rest."}, "notes": ["The values leave out spin–orbit coupling."], "caution": "The crystal's structure or ground state is in some doubt; see the notes after the results.", "values": {"log_moment_slope_with_log_volume": 4.05, "hydrostatic_bulk_modulus_GPa": 99.9}, "structure": {"cell": {"a": 3.257, "c": 6.927}, "sites": [["Sc", "1a", 0, 0, 0], ["Hf", "1a", 0, 0, 0.4832], ["Zn", "1b", 0.5, 0.5, 0.24], ["Al", "1b", 0.5, 0.5, 0.7385]], "relaxed_in": "r²SCAN", "starting_structure": "a calculated one from the Alexandria database"}, "ground_state": {"method": "r²SCAN", "program": "dft", "energy_above_hull_meV_per_atom": 74, "magnetic_order": "ferromagnetic", "kind_of_order_is_decided_in_this_method": false}, "notes_on_the_results": {"notes": ["With 2% less and more volume (steps of 0.02 in ln V), and the shape and atoms relaxed, in the same magnetic order, the pressure changes by +2.08 and −1.92 GPa, which is a bulk modulus of 99.9 GPa. Each 1% of volume changes a by 0.26% and c by 0.48%.", "The integral of the spin density's size, which is 0.06 μB per atom, changes by −7.95% when squeezed and by +8.27% when stretched, so d ln m/d ln V is 4.05. The net moment changes by −0.009 and +0.010 μB per formula unit.", "The remaining notes are on the crystal's structure and ground state.", "The magnetic order is undecided, since the lowest states are too close to rank with confidence. DFT often gives a metal weak moments that the real one lacks, so this one's may not be real."]}, "run_times": {"this_property": ["r²SCAN relaxation in a fixed cell, 7 runs (4 atoms, 2,800 k-points, spin-polarised): from 13 s (1 step) to 72 s (4 steps) on 16 vCPUs, summing to 3.6 min."]}}